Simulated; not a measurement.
{"formula": "Al3BN4", "space_group": "Cm", "property": "shifts of the vibrations at Γ with pressure", "method": {"name": "harmonic modes at Γ, from force constants by perturbation theory in r²SCAN, in cells with 2% less and more volume, with the shape and atoms relaxed", "program": "The DFT code, with our own scripts for the modes and their slopes", "known_error": "In our tests on 14 insulators without moments, half of 62 measured slopes, all under 10 cm⁻¹ per GPa, were met within 0.4, and nine in ten within 1.1."}, "notes": ["A Grüneisen parameter is −d ln ν/d ln V, and a slope is that times the frequency over the bulk modulus, both at zero pressure and 0 K.", "A line whose frequency is imaginary or zero is given no shift.", "Polar modes are taken at their transverse frequencies.", "The cell's angles change too, so the axes' changes needn't add up to the volume's.", "A negative frequency is an imaginary one.", "Wavevectors q are in the reciprocal axes of the conventional cell.", "The remaining notes are on the crystal's structure and ground state.", "The gap in r²SCAN is typically 20 to 30% too narrow, by our tests."], "caution": "Some of these results are doubtful; see the notes after them.", "structure": {"cell": {"a": 10.835, "b": 2.993, "c": 5.17, "beta": 117.64}, "sites": [["Al", "2a", 0, 0, 0], ["Al", "2a", 0.2391, 0, 0.5791], ["Al", "2a", 0.4838, 0, 0.4781], ["B", "2a", 0.7332, 0, 0.0493], ["N", "2a", 0.0495, 0, 0.3857], ["N", "2a", 0.2869, 0, 0.2625], ["N", "2a", 0.5668, 0, 0.8904], ["N", "2a", 0.7998, 0, 0.8281]], "relaxed_in": "r²SCAN", "starting_structure": "an ordered model of a disordered alloy, made by putting other elements into a structure from the Materials Project or the Crystallography Open Database and relaxing it with the learned potential PET-OMat"}, "values": {"highest_mode_slope_cm-1_per_GPa": null, "highest_mode_gruneisen_parameter": null, "least_gruneisen_parameter_of_modes_from_50_cm-1": null, "modes": [{"frequency_cm-1": -140, "symmetry": "A″", "allowed_in": "Raman and infrared", "gruneisen_parameter": null, "slope_cm-1_per_GPa": null, "kinetic_energy_and_motion": "N 55%, B 41%; stretches B–N"}, {"frequency_cm-1": 252, "symmetry": "A′", "allowed_in": "Raman and infrared", "gruneisen_parameter": null, "slope_cm-1_per_GPa": null, "kinetic_energy_and_motion": "Al 77%, N 23%"}, {"frequency_cm-1": 255, "symmetry": "A″", "allowed_in": "Raman and infrared", "gruneisen_parameter": null, "slope_cm-1_per_GPa": null, "kinetic_energy_and_motion": "Al 68%, N 29%"}, {"frequency_cm-1": 313, "symmetry": "A′", "allowed_in": "Raman and infrared", "gruneisen_parameter": null, "slope_cm-1_per_GPa": null, "kinetic_energy_and_motion": "Al 60%, N 31%"}, {"frequency_cm-1": 321, "symmetry": "A″", "allowed_in": "Raman and infrared", "gruneisen_parameter": null, "slope_cm-1_per_GPa": null, "kinetic_energy_and_motion": "Al 68%, N 31%"}, {"frequency_cm-1": 359, "symmetry": "A′", "allowed_in": "Raman and infrared", "gruneisen_parameter": null, "slope_cm-1_per_GPa": null, "kinetic_energy_and_motion": "Al 56%, N 34%"}, {"frequency_cm-1": 434, "symmetry": "A″", "allowed_in": "Raman and infrared", "gruneisen_parameter": null, "slope_cm-1_per_GPa": null, "kinetic_energy_and_motion": "B 44%, N 28%, Al 28%"}, {"frequency_cm-1": 585, "symmetry": "A′", "allowed_in": "Raman and infrared", "gruneisen_parameter": null, "slope_cm-1_per_GPa": null, "kinetic_energy_and_motion": "Al 52%, N 47%"}, {"frequency_cm-1": 589, "symmetry": "A′", "allowed_in": "Raman and infrared", "gruneisen_parameter": null, "slope_cm-1_per_GPa": null, "kinetic_energy_and_motion": "Al 54%, N 45%"}, {"frequency_cm-1": 626, "symmetry": "A′", "allowed_in": "Raman and infrared", "gruneisen_parameter": null, "slope_cm-1_per_GPa": null, "kinetic_energy_and_motion": "Al 64%, N 34%"}, {"frequency_cm-1": 671, "symmetry": "A′", "allowed_in": "Raman and infrared", "gruneisen_parameter": null, "slope_cm-1_per_GPa": null, "kinetic_energy_and_motion": "N 57%, B 27%, Al 15%; stretches B–N"}, {"frequency_cm-1": 691, "symmetry": "A″", "allowed_in": "Raman and infrared", "gruneisen_parameter": null, "slope_cm-1_per_GPa": null, "kinetic_energy_and_motion": "N 75%, Al 24%"}, {"frequency_cm-1": 695, "symmetry": "A′", "allowed_in": "Raman and infrared", "gruneisen_parameter": null, "slope_cm-1_per_GPa": null, "kinetic_energy_and_motion": "N 57%, Al 39%"}, {"frequency_cm-1": 718, "symmetry": "A′", "allowed_in": "Raman and infrared", "gruneisen_parameter": null, "slope_cm-1_per_GPa": null, "kinetic_energy_and_motion": "N 71%, Al 21%"}, {"frequency_cm-1": 751, "symmetry": "A″", "allowed_in": "Raman and infrared", "gruneisen_parameter": null, "slope_cm-1_per_GPa": null, "kinetic_energy_and_motion": "N 74%, Al 23%"}, {"frequency_cm-1": 769, "symmetry": "A′", "allowed_in": "Raman and infrared", "gruneisen_parameter": null, "slope_cm-1_per_GPa": null, "kinetic_energy_and_motion": "N 93%"}, {"frequency_cm-1": 799, "symmetry": "A′", "allowed_in": "Raman and infrared", "gruneisen_parameter": null, "slope_cm-1_per_GPa": null, "kinetic_energy_and_motion": "N 50%, B 34%, Al 15%"}, {"frequency_cm-1": 804, "symmetry": "A″", "allowed_in": "Raman and infrared", "gruneisen_parameter": null, "slope_cm-1_per_GPa": null, "kinetic_energy_and_motion": "N 70%, Al 30%"}, {"frequency_cm-1": 814, "symmetry": "A′", "allowed_in": "Raman and infrared", "gruneisen_parameter": null, "slope_cm-1_per_GPa": null, "kinetic_energy_and_motion": "N 46%, B 35%, Al 19%"}, {"frequency_cm-1": 841, "symmetry": "A′", "allowed_in": "Raman and infrared", "gruneisen_parameter": null, "slope_cm-1_per_GPa": null, "kinetic_energy_and_motion": "N 69%, B 24%"}, {"frequency_cm-1": 849, "symmetry": "A′", "allowed_in": "Raman and infrared", "gruneisen_parameter": null, "slope_cm-1_per_GPa": null, "kinetic_energy_and_motion": "N 67%, B 27%"}], "bulk_modulus_GPa": 230, "percent_change_of_axes_for_1_percent_of_volume": {"a": 0.31, "b": 0.38, "c": 0.3}}, "ground_state": {"method": "r²SCAN", "program": "dft", "energy_above_hull_meV_per_atom": 259, "magnetic_order": "none"}, "notes_on_the_results": {"notes": ["An imaginary frequency means that in r²SCAN the crystal would distort along that vibration. Moving the atoms along the vibration at 140i cm⁻¹ would lower the space group to P1.", "No shift counts as a value, since the structure is unstable as calculated.", "Its harmonic spectrum, by frozen waves, has a mode of 200i cm⁻¹ at q = (0, 0, 1/2), so the crystal may distort at 0 K, and all of this is for the undistorted structure."]}, "run_times": {"this_property": ["r²SCAN relaxation in a fixed cell, 7 runs (8 atoms, 512 k-points): from 7 s (2 steps) to 16 s (5 steps) on 16 vCPUs (AMD EPYC), summing to 68 s.", "r²SCAN DFPT Γ-point phonons with their ground state, 3 runs (8 atoms, 135 k-points): 7 to 10 s each on 16 vCPUs (AMD EPYC), summing to 25 s.", "Together these used 25 vCPU-minutes."]}}